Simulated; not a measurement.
{"step": "CH3OH* → CH2OH* + H*", "covered_by": "O*, 9 in the cell, or 8.0 a nm²", "face": "Mo(110)", "about": "Part of a network of reactions for the thermal atomic layer deposition of Mo on itself. The slab was cut from the crystal at rev-vdW-DF2's lattice (a = 3.149 Å), and is 6.7 Å thick, with its lowest 50% of atoms held. In rev-vdW-DF2's tests of this slab with Cl, CO and an adatom, a finer k-mesh than the energies' moved an energy of adsorption by up to 0.03 eV (1.5%), a wider cell (where the site was the same) by 0.02 eV (0.8%), and more held layers by 0.02 eV (0.9%), where the percentages are of those energies' mean size. ", "method": "Plane-wave PAW DFT in our DFT code. rev-vdW-DF2 made the structures and vibrations, from starts that learned potentials proposed, and r²SCAN+rVV10, optB88-vdW and RPBE are single points on those structures. optB88-vdW is close kin to rev-vdW-DF2, so their agreement shows little. RPBE has no dispersion, so it binds large fragments too weakly, to the slab and to each other. A star marks what is adsorbed. Energies are electronic, with no zero-point energy unless they say so. PET-MAD ran with D3 dispersion. The slab is Mo64, with its lowest 32 atoms held, in a cell of 1.12 nm² by 25 Å, with a dipole correction. Its k-mesh is 2×2 shifted for structures and 3×3 for energies, which are extrapolated from a Gaussian smearing of 0.2 eV. Each energy had a search for lower electronic states. rev-vdW-DF2's also tested for a magnet, and the other methods have spin only where it found one. In a bond or a structure the slab's atoms are marked (s) and the layer's (l), and z is from the slab's highest atom under the layer alone. Atoms count as bonded within 1.22 times the sum of their covalent radii plus 0.1 Å, and hollows of different stacking aren't told apart. Wavenumbers are with the slab held still, so by the reduced mass the stretch of a bond to one of its atoms is too low, by up to about half where that atom is much the lighter. The layer is held still too, so the stretch of a heavy atom's bond to one of its light atoms can be several times too low. The layer's copies are spectators, and whatever the equation names is added to them. Every structure has that same count, which stay whole on the slab but are arranged anew, and its energy is taken against the layer alone, as its own search arranged it, which needn't be the lowest way. What is added can squeeze the spectators into the rest of a small cell, which can cost more than on a wide face at this coverage. Only a metal atom that is added, bare or in a complex, may bond to spectators, and not if one of its ligands is their like. Any other bond to one counts as another species, and so as another step. Whether such a layer would form, or last at a process's temperature, isn't tested here. Each reactant and product is at its lowest found, in a cell of its own with the whole layer.", "the_layer_alone_in_rev-vdW-DF2": {"copies_by_their_bonds": {"O to 3 Mo": 9}}, "search": "The learned potential PET-MAD began 18 scans and 40 guesses with the bonds half made, tried tops in 112 further arrangements of the spectators, and refined the lowest. DFT tried 3 of its lowest paths, and a lower one may exist. Moves between sites, of the spectators too, are taken to be faster than the step.", "known_errors": ["Against 15 barriers of small molecules on Ru, Rh, Ir and NiAl, derived from measurements (three are those of functionals that match molecular beams, one of them RPBE), the mean absolute error was 0.41 eV (46% of the mean size) in rev-vdW-DF2, 0.50 (55%) in r²SCAN+rVV10, 0.35 (39%) in optB88-vdW and 0.16 (18%) in RPBE. On average rev-vdW-DF2 put the 7 from the gas 0.56 eV (77%) too low, the 5 splittings on the surface 0.29 eV (31%) too low and the 3 recombinations 0.28 eV (22%) too high. In rev-vdW-DF2, 29 differences between them of over 0.2 eV (0.87 on average) were 58% off, and 86% had the right sign. So rev-vdW-DF2 missed our pass mark (0.2 eV and 25%, with differences under 50% off and 85% right in sign). RPBE met it. Trends between faces are barely tested. No measured case had a halogen, a precursor or a large ligand, or was on Mo or a silicide.", "That check is of clean faces. Among spectators only two values were checked, water's binding among O on Ru and CO's barrier to burning among O on Rh (with 0.44 of a layer, against the measured 0.5), and the mean absolute error was 0.18 eV (20% of the mean size) in rev-vdW-DF2, 0.33 (37%) in r²SCAN+rVV10, 0.18 (21%) in optB88-vdW and 0.27 (30%) in RPBE. These are too few for a pass.", "A lower arrangement may exist. A fragment that is no step's reactant has seldom had such a start.", "Of 161 random states and tops on covered faces, a search twice as long from another seed found one lower by over 0.1 eV for 29 (18%), by 1.12 eV at most, and only a higher one for 25. It found one for 1 of the 2 that had none.", "In 14 random cases with no spin in the narrower cells, VASP's r²SCAN+rVV10 gave the saddles' heights over their two ends within 0.008 eV of this program's on average (1.0% of their mean size), and 0.04 eV at worst."], "outcome": "The top is a saddle that was converged on DFT's forces, with a negative curvature along its mode. DFT relaxations from its two sides gave the structures before and after it. Those could stop at 0.05 eV/Å, so either may be a shelf and no true minimum.", "top_above_the_reactants_eV": {"covered": {"rev-vdW-DF2": 1.13, "r²SCAN+rVV10": 1.12, "optB88-vdW": 1.26, "RPBE": 1.43, "range": "0.31 eV, 25% of their mean size (0.14 eV without RPBE)"}, "clean": {"rev-vdW-DF2": 0.69, "r²SCAN+rVV10": 0.72, "optB88-vdW": 0.78, "RPBE": 0.91}}, "top_above_the_free_molecule_eV": {"covered": {"rev-vdW-DF2": 0.22, "r²SCAN+rVV10": 0.07, "optB88-vdW": 0.27, "RPBE": 1.23, "range": "1.16 eV, 259% of their mean size (0.20 eV without RPBE)", "signs": "agree"}, "clean": {"rev-vdW-DF2": -0.15, "r²SCAN+rVV10": -0.25, "optB88-vdW": -0.09, "RPBE": 0.63}}, "top_above_the_products_eV": {"covered": {"rev-vdW-DF2": 1.1, "r²SCAN+rVV10": 1.16, "optB88-vdW": 1.11, "RPBE": 1.07, "range": "0.09 eV, 8% of their mean size (0.06 eV without RPBE)"}, "clean": {"rev-vdW-DF2": 1.25, "r²SCAN+rVV10": 1.38, "optB88-vdW": 1.25, "RPBE": 1.17}}, "reaction_energy_eV": {"covered": {"rev-vdW-DF2": 0.03, "r²SCAN+rVV10": -0.04, "optB88-vdW": 0.15, "RPBE": 0.37, "range": "0.41 eV, 278% of their mean size (0.19 eV without RPBE)", "signs": "differ"}, "clean": {"rev-vdW-DF2": -0.56, "r²SCAN+rVV10": -0.66, "optB88-vdW": -0.47, "RPBE": -0.26}}, "rise_of_the_top_from_the_clean_face_eV": {"rev-vdW-DF2": 0.36, "r²SCAN+rVV10": 0.32, "optB88-vdW": 0.37, "RPBE": 0.6, "range": "0.28 eV, 68% of their mean size (0.05 eV without RPBE)", "signs": "agree"}, "rates": {"about": "By transition-state theory, at kT/h over the highest in free energy of the top and the two sides, with no tunnelling, diffusion or count of equivalent paths. Where two fragments meet, a constant is per site, and is to be multiplied by both coverages. The adsorbate's atoms vibrate harmonically on a rigid slab, with imaginary modes and those under 50 cm⁻¹ raised to that, which understates the entropy of what is loosely bound. They leave out the layer's own vibrations and the entropy of its arrangements.", "°C": [200, 300, 400], "forward": {"rev-vdW-DF2_zero_point_change_to_the_top_eV": -0.17, "rev-vdW-DF2_prefactor_over_the_top_at_300_°C_per_s": "7.7e+11", "log10_rate_constant_per_s": {"rev-vdW-DF2": [1.7, 3.5, 4.8], "r²SCAN+rVV10": [1.7, 3.5, 4.8], "optB88-vdW": [0.3, 2.4, 3.8], "RPBE": [-1.5, 0.8, 2.5], "range": [3.2, 2.7, 2.3], "range_without_RPBE": [1.4, 1.1, 1.0]}}, "backward": {"rev-vdW-DF2_zero_point_change_to_the_top_eV": 0.0, "rev-vdW-DF2_prefactor_over_the_top_at_300_°C_per_s": "6.3e+12", "log10_rate_constant_per_s": {"rev-vdW-DF2": [1.1, 3.1, 4.6], "r²SCAN+rVV10": [0.4, 2.6, 4.1], "optB88-vdW": [1.0, 3.1, 4.5], "RPBE": [1.4, 3.4, 4.8], "range": [1.0, 0.8, 0.7], "range_without_RPBE": [0.7, 0.5, 0.5]}}, "from_the_gas": {"about": "Of an ideal gas that is trapped at every collision, and then either leaves or takes this step, on 15 sites a nm². It assumes a free way to where the path begins, which may be a ready hole in the layer, so the real chance may be orders of magnitude lower.", "collisions_per_site_and_s_at_10_Pa": [14000.0, 13000.0, 12000.0], "log10_chance_per_collision_if_the_way_in_is_free": {"rev-vdW-DF2": [-6.0, -5.6, -5.4], "r²SCAN+rVV10": [-4.4, -4.3, -4.3], "optB88-vdW": [-6.6, -6.2, -5.8], "RPBE": [-16.7, -14.5, -12.9], "range": [12.3, 10.2, 8.6], "range_without_RPBE": [2.2, 1.9, 1.5]}}}, "in_rev-vdW-DF2": {"apart": {"CH3OH*": "O to 1 Mo", "CH2OH*": "C to 2 Mo; O to 1 Mo", "H*": "H to 3 Mo"}, "along_the_path": {"before": {"eV_against_the_top_on_the_structures_mesh": -1.04, "parting_C1–H3_Å": 1.1, "bonded": "O to 2 Mo"}, "top": {"eV_against_the_top_on_the_structures_mesh": 0.0, "parting_C1–H3_Å": 1.52, "bonded": "C to 1 Mo; H to 2 Mo; O to 2 Mo"}, "after": {"eV_against_the_top_on_the_structures_mesh": -0.78, "parting_C1–H3_Å": 2.52, "bonded": "C to 1 Mo; H to 3 Mo; O to 2 Mo"}}, "at_the_top": {"bonds_to_the_slab_Å": {"C1–Mo(s)": [2.42], "H3–Mo(s)": [1.81, 2.12], "O5–Mo(s)": [2.29, 2.42]}, "own_bonds_Å": {"C1–H2": 1.1, "C1–H4": 1.1, "C1–O5": 1.46, "O5–H6": 0.98}, "bader_charge_e": -0.3, "bader_charges_e": {"C1": 0.22, "H2": 0.06, "H3": -0.13, "H4": 0.08, "O5": -1.1, "H6": 0.58}, "work_function_eV": {"the_layer_alone": 5.43, "with_it": 4.65}, "wavenumbers_cm-1": "1013i 152 172 226 299 419 431 613 777 887 1096 1140 1229 1415 1698 2949 3032 3441", "to_the_nearest_spectators_Å": ["O5–O(l) 2.86", "C1–O(l) 2.86", "O5–O(l) 2.91"], "structure_Å": "C1 0.00 0.00 2.13; H2 -0.41 0.67 2.91; H3 -1.16 0.53 1.30; H4 0.09 -1.03 2.51; O5 1.30 0.53 1.73; H6 1.90 0.76 2.47; Mo(s) -0.73 -0.53 -0.11; Mo(s) -1.58 1.99 -0.17; Mo(s) 1.15 2.03 -0.16; Mo(s) 1.96 -0.49 -0.21; O(l) 3.26 -1.44 1.01; O(l) -1.34 -2.25 0.98; O(l) 2.57 3.04 1.00"}}, "doubts": ["The barrier to getting through the layer from the gas has no estimate here, and may be what limits this step."], "run_times": ["a search for a fragment's layers with the learned potential PET-MAD (89 atoms): 1,288 s on 16 vCPUs (AMD EPYC).", "anneals by molecular dynamics, and relaxations with a learned potential, and not DFT (73 atoms): 126 s on one shared H100.", "relaxations with a learned potential, and not DFT (73 atoms): 1 s on one shared H100.", "rev-vdW-DF2 relaxation of a slab in our DFT code, 4 runs (73 atoms): 36 to 61 s each on 16 vCPUs (AMD EPYC).", "rev-vdW-DF2 single point on a slab in our DFT code, with a search for lower electronic states, 4 runs (73 to 79 atoms): 22 to 665 s each on 16 vCPUs (AMD EPYC, Intel Xeon).", "a search for a fragment's poses with the learned potential PET-MAD (70 atoms): 112 s on 16 vCPUs (AMD EPYC).", "a search for a step's saddles with the learned potential PET-MAD, 2 runs (70 to 79 atoms): 476 to 1,258 s each on 16 vCPUs (AMD EPYC, Intel Xeon).", "a search for a fragment's poses among spectators with the learned potential PET-MAD (79 atoms): 242 s on 16 vCPUs (Intel Xeon).", "rev-vdW-DF2 search for a saddle and its ends in our DFT code, with the learned potential PET-MAD choosing the steps (79 atoms): 1,510 s on 16 vCPUs (Intel Xeon).", "r²SCAN+rVV10 single point on a slab in our DFT code, with a search for lower electronic states, 2 runs (73 to 79 atoms): 98 to 557 s each on 16 vCPUs (AMD EPYC, Intel Xeon).", "optB88-vdW single point on a slab in our DFT code, with a search for lower electronic states, 2 runs (73 to 79 atoms): 59 to 122 s each on 16 vCPUs (AMD EPYC, Intel Xeon).", "RPBE single point on a slab in our DFT code, with a search for lower electronic states, 2 runs (73 to 79 atoms): 39 to 56 s each on 16 vCPUs (AMD EPYC).", "rev-vdW-DF2 force constants of an adsorbate by finite differences in our DFT code (79 atoms): 807 s on 16 vCPUs (Intel Xeon)."]}